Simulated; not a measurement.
{"material": "amorphous Sn₀.₈La₀.₂O₁.₉ on 4H-SiC", "family": "amorphous insulators on GaN and silicon carbide", "design": {"channel": "4H-SiC", "host": "Sn", "guest": "La", "share": 0.2, "nitrogen": 0}, "what": "one periodic stack of amorphous Sn₀.₈La₀.₂O₁.₉ and 4H-SiC(0001), with two interfaces", "formula": "La6Sn24C120H24O69Si120", "method": "Quenched from the melt with the learned potential PET-MAD, and partly relaxed in r²SCAN with the channel's inner planes held. The barriers use this stack's line-up, HSE06 edges for the channel, and dielectric-dependent PBE0 edges for the vibrating glass. The channel is two mirrored halves, whose backs are capped with hydrogen and face each other across a gap.", "check_against_measurements": {"summary": "Barriers for holes were compared with 18 photoemission values from three groups, mostly of simple oxides on GaN. A change of insulator within one group's values was 0.63 eV off, against 1.03 eV for predicting no change, but among the metal oxides alone it was hardly better than predicting no change. Barriers for electrons failed the same check (1.6 eV off, no better than no change), and oxynitrides, the interface's own dipole and the other properties are unchecked.", "properties": {"barrier for holes": {"bar": "missed, with an error in a change of 0.63 eV, where 0.5 was allowed and predicting no change gives 1.03", "least_change_taken_as_resolved": "0.65 eV"}}, "failed": {"barrier for electrons": "an error in a change of 1.63 eV, against a bar of 0.50 and 1.60 for predicting no change"}}, "known_limit": "Against 12 measured cases on GaN and SiC, ten of this method's conduction edges were within about 0.8 eV, as often high as low. MgO's was about 3 eV too low, and that of an oxide of Al and Ti 1.5 eV too high. So a change in the barrier for electrons between insulators was no better than predicting none.", "caveats": ["By our own rule, a cell is partly crystallised if its cations' strongest Bragg peak is over half a perfect crystal's. Glassy ones have 0.15 to 0.4 of it, and some lie between.", "The hybrid's gaps of these glasses can miss those of real films by about 2 eV either way. Silica's is 9.9 eV against a measured 8.9 (Afanas'ev and Stesmans, 2000), and MgO's barriers on GaN are 2.3 eV for holes and 0.1 for electrons, against a measured 1.2 and 2.8 (Supardan and colleagues, 2019)."], "quench_ps": 14.1, "partly_crystallised": false, "strongest_bragg_peak_of_the_cations": 0.284, "barriers_ev": {"electrons": -0.663, "holes": 1.128}, "r2scan_gap_at_one_k_point_ev": 0.085, "largest_force_left_ev_angstrom": 0.135, "structure_from_learned_potential": {"lattice_angstrom": [[9.228, 5.328, 0.0], [-9.228, 5.328, 0.0], [0.0, 0.0, 43.567]], "sites_fractional": [["Si", 0.0011, 0.5051, 0.6284], ["Si", 0.171, 0.8441, 0.6294], ["Si", 0.9995, 0.0046, 0.6302], ["Si", 0.1632, 0.337, 0.6311], ["Si", 0.3359, 0.6708, 0.6295], ["Si", 0.34, 0.1745, 0.6285], ["Si", 0.5003, 0.5042, 0.629], ["Si", 0.6683, 0.8404, 0.6293], ["Si", 0.5029, 0.0037, 0.6288], ["Si", 0.6714, 0.343, 0.6289], ["Si", 0.8402, 0.6745, 0.6303], ["Si", 0.8324, 0.1709, 0.6258], ["C", 0.1697, 0.6739, 0.6154], ["C", 0.3377, 0.0063, 0.6142], ["C", 0.1685, 0.1719, 0.6162], ["C", 0.3317, 0.5016, 0.6153], ["C", 0.501, 0.837, 0.6142], ["C", 0.504, 0.3406, 0.614], ["C", 0.6698, 0.6715, 0.6159], ["C", 0.8353, 0.0041, 0.6137], ["C", 0.6654, 0.1724, 0.6139], ["C", 0.8362, 0.5073, 0.6141], ["C", 0.0027, 0.8401, 0.6148], ["C", 0.0017, 0.3379, 0.6139], ["Si", 0.1674, 0.6683, 0.5718], ["Si", 0.334, 0.0008, 0.5712], ["Si", 0.1667, 0.1676, 0.5721], ["Si", 0.3325, 0.4998, 0.5717], ["Si", 0.5, 0.8338, 0.5713], ["Si", 0.5008, 0.3346, 0.5711], ["Si", 0.6674, 0.6674, 0.572], ["Si", 0.8338, 0.0, 0.5711], ["Si", 0.6658, 0.1676, 0.571], ["Si", 0.8336, 0.5014, 0.5712], ["Si", 0.0002, 0.8344, 0.5716], ["Si", 0.0009, 0.3343, 0.5711], ["C", 0.1667, 0.5, 0.5569], ["C", 0.3333, 0.8333, 0.5569], ["C", 0.1667, 1.0, 0.5569], ["C", 0.3333, 0.3333, 0.5569], ["C", 0.5, 0.6667, 0.5569], ["C", 0.5, 0.1667, 0.5569], ["C", 0.6667, 0.5, 0.5569], ["C", 0.8333, 0.8333, 0.5569], ["C", 0.6667, 1.0, 0.5569], ["C", 0.8333, 0.3333, 0.5569], ["C", 0.0, 0.6667, 0.5569], ["C", 0.0, 0.1667, 0.5569], ["Si", 0.1667, 0.5, 0.5134], ["Si", 0.3333, 0.8333, 0.5134], ["Si", 0.1667, 1.0, 0.5134], ["Si", 0.3333, 0.3333, 0.5134], ["Si", 0.5, 0.6667, 0.5134], ["Si", 0.5, 0.1667, 0.5134], ["Si", 0.6667, 0.5, 0.5134], ["Si", 0.8333, 0.8333, 0.5134], ["Si", 0.6667, 1.0, 0.5134], ["Si", 0.8333, 0.3333, 0.5134], ["Si", 0.0, 0.6667, 0.5134], ["Si", 0.0, 0.1667, 0.5134], ["C", 0.1667, 0.6667, 0.499], ["C", 0.3333, 0.0, 0.499], ["C", 0.1667, 0.1667, 0.499], ["C", 0.3333, 0.5, 0.499], ["C", 0.5, 0.8333, 0.499], ["C", 0.5, 0.3333, 0.499], ["C", 0.6667, 0.6667, 0.499], ["C", 0.8333, 0.0, 0.499], ["C", 0.6667, 0.1667, 0.499], ["C", 0.8333, 0.5, 0.499], ["C", 0.0, 0.8333, 0.499], ["C", 0.0, 0.3333, 0.499], ["Si", 0.1667, 0.6667, 0.4556], ["Si", 0.3333, 0.0, 0.4556], ["Si", 0.1667, 0.1667, 0.4556], ["Si", 0.3333, 0.5, 0.4556], ["Si", 0.5, 0.8333, 0.4556], ["Si", 0.5, 0.3333, 0.4556], ["Si", 0.6667, 0.6667, 0.4556], ["Si", 0.8333, 0.0, 0.4556], ["Si", 0.6667, 0.1667, 0.4556], ["Si", 0.8333, 0.5, 0.4556], ["Si", 0.0, 0.8333, 0.4556], ["Si", 0.0, 0.3333, 0.4556], ["C", 1.0, 0.5, 0.4413], ["C", 0.1667, 0.8333, 0.4413], ["C", 0.0, 0.0, 0.4413], ["C", 0.1667, 0.3333, 0.4413], ["C", 0.3333, 0.6667, 0.4413], ["C", 0.3333, 0.1667, 0.4413], ["C", 0.5, 0.5, 0.4413], ["C", 0.6667, 0.8333, 0.4413], ["C", 0.5, 1.0, 0.4413], ["C", 0.6667, 0.3333, 0.4413], ["C", 0.8333, 0.6667, 0.4413], ["C", 0.8333, 0.1667, 0.4413], ["Si", 1.0, 0.5, 0.3978], ["Si", 0.1667, 0.8333, 0.3978], ["Si", 0.0, 0.0, 0.3978], ["Si", 0.1667, 0.3333, 0.3978], ["Si", 0.3333, 0.6667, 0.3978], ["Si", 0.3333, 0.1667, 0.3978], ["Si", 0.5, 0.5, 0.3978], ["Si", 0.6667, 0.8333, 0.3978], ["Si", 0.5, 1.0, 0.3978], ["Si", 0.6667, 0.3333, 0.3978], ["Si", 0.8333, 0.6667, 0.3978], ["Si", 0.8333, 0.1667, 0.3978], ["C", 0.1667, 0.6667, 0.3834], ["C", 0.3333, 0.0, 0.3834], ["C", 0.1667, 0.1667, 0.3834], ["C", 0.3333, 0.5, 0.3834], ["C", 0.5, 0.8333, 0.3834], ["C", 0.5, 0.3333, 0.3834], ["C", 0.6667, 0.6667, 0.3834], ["C", 0.8333, 0.0, 0.3834], ["C", 0.6667, 0.1667, 0.3834], ["C", 0.8333, 0.5, 0.3834], ["C", 0.0, 0.8333, 0.3834], ["C", 0.0, 0.3333, 0.3834], ["H", 0.1667, 0.6667, 0.3588], ["H", 0.3333, 0.0, 0.3588], ["H", 0.1667, 0.1667, 0.3588], ["H", 0.3333, 0.5, 0.3588], ["H", 0.5, 0.8333, 0.3588], ["H", 0.5, 0.3333, 0.3588], ["H", 0.6667, 0.6667, 0.3588], ["H", 0.8333, 0.0, 0.3588], ["H", 0.6667, 0.1667, 0.3588], ["H", 0.8333, 0.5, 0.3588], ["H", 0.0, 0.8333, 0.3588], ["H", 0.0, 0.3333, 0.3588], ["Si", 0.0042, 0.4983, 0.9971], ["Si", 0.1658, 0.8333, 0.9997], ["Si", 0.9998, 0.9972, 0.9972], ["Si", 0.1689, 0.3316, 0.9994], ["Si", 0.3359, 0.6652, 0.9995], ["Si", 0.3352, 0.1679, 0.0007], ["Si", 0.5021, 0.5001, 0.9997], ["Si", 0.6687, 0.8338, 0.9988], ["Si", 0.5034, 0.0004, 0.0001], ["Si", 0.6667, 0.3301, 0.0001], ["Si", 0.835, 0.6671, 0.9983], ["Si", 0.8361, 0.1659, 0.9985], ["C", 0.1681, 0.6656, 0.0134], ["C", 0.3355, 0.0004, 0.0144], ["C", 0.1669, 0.165, 0.0138], ["C", 0.3349, 0.4994, 0.0145], ["C", 0.5012, 0.8325, 0.014], ["C", 0.5017, 0.3339, 0.015], ["C", 0.6677, 0.667, 0.014], ["C", 0.8345, 0.999, 0.0138], ["C", 0.6687, 0.1654, 0.0147], ["C", 0.8365, 0.4988, 0.0128], ["C", 0.0004, 0.8327, 0.0145], ["C", 0.0026, 0.3334, 0.0138], ["Si", 0.1664, 0.666, 0.057], ["Si", 0.3336, 0.0, 0.0576], ["Si", 0.166, 0.1659, 0.0572], ["Si", 0.3335, 0.4999, 0.0575], ["Si", 0.5003, 0.8331, 0.0574], ["Si", 0.5003, 0.3336, 0.0578], ["Si", 0.6671, 0.6671, 0.0571], ["Si", 0.8338, 0.9997, 0.0569], ["Si", 0.6672, 0.1664, 0.0575], ["Si", 0.8345, 0.5, 0.0567], ["Si", 0.9997, 0.8334, 0.0572], ["Si", 0.0003, 0.3334, 0.057], ["C", 0.1667, 0.5, 0.0721], ["C", 0.3333, 0.8333, 0.0721], ["C", 0.1667, 1.0, 0.0721], ["C", 0.3333, 0.3333, 0.0721], ["C", 0.5, 0.6667, 0.0721], ["C", 0.5, 0.1667, 0.0721], ["C", 0.6667, 0.5, 0.0721], ["C", 0.8333, 0.8333, 0.0721], ["C", 0.6667, 1.0, 0.0721], ["C", 0.8333, 0.3333, 0.0721], ["C", 0.0, 0.6667, 0.0721], ["C", 0.0, 0.1667, 0.0721], ["Si", 0.1667, 0.5, 0.1156], ["Si", 0.3333, 0.8333, 0.1156], ["Si", 0.1667, 1.0, 0.1156], ["Si", 0.3333, 0.3333, 0.1156], ["Si", 0.5, 0.6667, 0.1156], ["Si", 0.5, 0.1667, 0.1156], ["Si", 0.6667, 0.5, 0.1156], ["Si", 0.8333, 0.8333, 0.1156], ["Si", 0.6667, 1.0, 0.1156], ["Si", 0.8333, 0.3333, 0.1156], ["Si", 0.0, 0.6667, 0.1156], ["Si", 0.0, 0.1667, 0.1156], ["C", 0.1667, 0.6667, 0.1301], ["C", 0.3333, 0.0, 0.1301], ["C", 0.1667, 0.1667, 0.1301], ["C", 0.3333, 0.5, 0.1301], ["C", 0.5, 0.8333, 0.1301], ["C", 0.5, 0.3333, 0.1301], ["C", 0.6667, 0.6667, 0.1301], ["C", 0.8333, 0.0, 0.1301], ["C", 0.6667, 0.1667, 0.1301], ["C", 0.8333, 0.5, 0.1301], ["C", 0.0, 0.8333, 0.1301], ["C", 0.0, 0.3333, 0.1301], ["Si", 0.1667, 0.6667, 0.1734], ["Si", 0.3333, 0.0, 0.1734], ["Si", 0.1667, 0.1667, 0.1734], ["Si", 0.3333, 0.5, 0.1734], ["Si", 0.5, 0.8333, 0.1734], ["Si", 0.5, 0.3333, 0.1734], ["Si", 0.6667, 0.6667, 0.1734], ["Si", 0.8333, 0.0, 0.1734], ["Si", 0.6667, 0.1667, 0.1734], ["Si", 0.8333, 0.5, 0.1734], ["Si", 0.0, 0.8333, 0.1734], ["Si", 0.0, 0.3333, 0.1734], ["C", 1.0, 0.5, 0.1877], ["C", 0.1667, 0.8333, 0.1877], ["C", 0.0, 0.0, 0.1877], ["C", 0.1667, 0.3333, 0.1877], ["C", 0.3333, 0.6667, 0.1877], ["C", 0.3333, 0.1667, 0.1877], ["C", 0.5, 0.5, 0.1877], ["C", 0.6667, 0.8333, 0.1877], ["C", 0.5, 1.0, 0.1877], ["C", 0.6667, 0.3333, 0.1877], ["C", 0.8333, 0.6667, 0.1877], ["C", 0.8333, 0.1667, 0.1877], ["Si", 1.0, 0.5, 0.2312], ["Si", 0.1667, 0.8333, 0.2312], ["Si", 0.0, 0.0, 0.2312], ["Si", 0.1667, 0.3333, 0.2312], ["Si", 0.3333, 0.6667, 0.2312], ["Si", 0.3333, 0.1667, 0.2312], ["Si", 0.5, 0.5, 0.2312], ["Si", 0.6667, 0.8333, 0.2312], ["Si", 0.5, 1.0, 0.2312], ["Si", 0.6667, 0.3333, 0.2312], ["Si", 0.8333, 0.6667, 0.2312], ["Si", 0.8333, 0.1667, 0.2312], ["C", 0.1667, 0.6667, 0.2456], ["C", 0.3333, 0.0, 0.2456], ["C", 0.1667, 0.1667, 0.2456], ["C", 0.3333, 0.5, 0.2456], ["C", 0.5, 0.8333, 0.2456], ["C", 0.5, 0.3333, 0.2456], ["C", 0.6667, 0.6667, 0.2456], ["C", 0.8333, 0.0, 0.2456], ["C", 0.6667, 0.1667, 0.2456], ["C", 0.8333, 0.5, 0.2456], ["C", 0.0, 0.8333, 0.2456], ["C", 0.0, 0.3333, 0.2456], ["H", 0.1667, 0.6667, 0.2702], ["H", 0.3333, 0.0, 0.2702], ["H", 0.1667, 0.1667, 0.2702], ["H", 0.3333, 0.5, 0.2702], ["H", 0.5, 0.8333, 0.2702], ["H", 0.5, 0.3333, 0.2702], ["H", 0.6667, 0.6667, 0.2702], ["H", 0.8333, 0.0, 0.2702], ["H", 0.6667, 0.1667, 0.2702], ["H", 0.8333, 0.5, 0.2702], ["H", 0.0, 0.8333, 0.2702], ["H", 0.0, 0.3333, 0.2702], ["O", 0.884, 0.7489, 0.8027], ["O", 0.5915, 0.7053, 0.9043], ["Sn", 0.998, 0.8677, 0.7002], ["O", 0.6517, 0.3162, 0.963], ["Sn", 0.3281, 0.994, 0.9382], ["O", 0.0369, 0.7085, 0.7164], ["O", 0.6626, 0.8341, 0.9611], ["O", 0.7018, 0.4618, 0.9123], ["O", 0.6554, 0.9834, 0.9021], ["O", 0.6896, 0.8708, 0.7791], ["O", 0.4227, 0.9034, 0.8559], ["O", 0.8727, 0.8777, 0.7323], ["Sn", 0.5287, 0.3649, 0.6974], ["O", 0.148, 0.3395, 0.6695], ["O", 0.5961, 0.5006, 0.8529], ["Sn", 0.854, 0.0379, 0.7621], ["O", 0.8652, 0.6848, 0.6679], ["Sn", 0.8045, 0.2885, 0.824], ["O", 0.6822, 0.3681, 0.6663], ["La", 0.4058, 0.9828, 0.8089], ["O", 0.754, 0.0526, 0.7199], ["O", 0.3521, 0.8439, 0.916], ["O", 0.1677, 0.8412, 0.9627], ["O", 0.1793, 0.3335, 0.9621], ["O", 0.8684, 0.2337, 0.7814], ["O", 0.4031, 0.1888, 0.7871], ["O", 0.4167, 0.1849, 0.8453], ["O", 0.3787, 0.735, 0.7751], ["O", 0.7513, 0.309, 0.8678], ["La", 0.2419, 0.2003, 0.7593], ["O", 0.5005, 0.9976, 0.6668], ["O", 0.6672, 0.0715, 0.8251], ["O", 0.9257, 0.5255, 0.8353], ["O", 0.501, 0.9952, 0.9622], ["O", 0.2818, 0.4345, 0.8455], ["La", 0.8644, 0.8215, 0.9237], ["O", 0.1926, 0.405, 0.7833], ["O", 0.3461, 0.6706, 0.6667], ["O", 0.8162, 0.9214, 0.8559], ["Sn", 0.3481, 0.0218, 0.6952], ["Sn", 0.5092, 0.8103, 0.9306], ["O", 0.3839, 0.8755, 0.718], ["Sn", 0.7819, 0.5141, 0.8701], ["Sn", 0.2975, 0.158, 0.881], ["O", 0.341, 0.6576, 0.9614], ["Sn", 0.3455, 0.5349, 0.699], ["O", 0.1863, 0.9724, 0.9032], ["O", 0.9896, 0.0055, 0.6677], ["O", 0.9965, 0.499, 0.6651], ["O", 0.4754, 0.4974, 0.7928], ["Sn", 0.5742, 0.8898, 0.7009], ["O", 0.1915, 0.5403, 0.725], ["La", 0.6869, 0.6722, 0.7629], ["O", 0.0193, 0.4964, 0.9592], ["O", 0.3746, 0.3581, 0.9013], ["O", 0.1135, 0.1321, 0.8587], ["O", 0.0176, 0.0633, 0.7912], ["O", 0.6697, 0.8507, 0.6658], ["O", 0.1349, 0.8864, 0.8346], ["O", 0.2999, 0.5895, 0.9004], ["O", 0.3667, 0.1863, 0.6655], ["O", 0.7096, 0.5149, 0.7191], ["Sn", 0.0641, 0.2986, 0.8575], ["O", 0.6887, 0.3605, 0.8021], ["O", 0.1791, 0.8747, 0.6663], ["Sn", 0.3372, 0.5847, 0.8079], ["O", 0.5005, 0.7038, 0.8413], ["O", 0.027, 0.3478, 0.9014], ["O", 0.4875, 0.494, 0.6667], ["O", 0.9032, 0.3633, 0.7189], ["O", 0.8128, 0.1682, 0.6623], ["Sn", 0.2229, 0.7275, 0.7466], ["O", 0.2082, 0.6666, 0.8249], ["Sn", 0.4488, 0.5518, 0.8763], ["Sn", 0.8792, 0.5217, 0.6979], ["O", 0.3739, 0.3866, 0.7202], ["O", 0.9346, 0.7073, 0.8833], ["O", 0.4892, 0.1892, 0.7196], ["O", 0.4678, 0.1696, 0.9115], ["Sn", 0.0445, 0.6979, 0.8065], ["O", 0.8342, 0.1705, 0.962], ["O", 0.346, 0.1719, 0.9627], ["O", 0.1921, 0.8557, 0.7751], ["O", 0.8322, 0.6707, 0.9618], ["Sn", 0.5114, 0.3554, 0.8168], ["O", 0.9951, 0.991, 0.9606], ["O", 0.0285, 0.5717, 0.7691], ["O", 0.1849, 0.0222, 0.7177], ["La", 0.1905, 0.7485, 0.876], ["Sn", 0.9418, 0.219, 0.6961], ["Sn", 0.5178, 0.3567, 0.9357], ["O", 0.4985, 0.4948, 0.9623], ["Sn", 0.6221, 0.9174, 0.8573], ["O", 0.5236, 0.6988, 0.7186], ["Sn", 0.0333, 0.3933, 0.7581], ["Sn", 0.9752, 0.9391, 0.8296], ["O", 0.0313, 0.2101, 0.7351], ["Sn", 0.1697, 0.4735, 0.9349], ["La", 0.7549, 0.2344, 0.9206]]}, "structure_after_r2scan": {"lattice_angstrom": [[9.228, 5.328, 0.0], [-9.228, 5.328, 0.0], [0.0, 0.0, 43.567]], "sites_fractional": [["Si", 0.0007, 0.5037, 0.6286], ["Si", 0.1677, 0.8405, 0.6294], ["Si", 0.9973, 0.0048, 0.6308], ["Si", 0.1641, 0.3364, 0.631], ["Si", 0.3357, 0.6704, 0.6295], ["Si", 0.338, 0.1716, 0.6288], ["Si", 0.4991, 0.5018, 0.6291], ["Si", 0.6672, 0.8379, 0.6291], ["Si", 0.5006, 0.0012, 0.6288], ["Si", 0.6698, 0.3398, 0.6288], ["Si", 0.8374, 0.6716, 0.6305], ["Si", 0.8302, 0.1698, 0.6257], ["C", 0.1689, 0.6721, 0.6155], ["C", 0.335, 0.0035, 0.6146], ["C", 0.1673, 0.1699, 0.6166], ["C", 0.3317, 0.5014, 0.6154], ["C", 0.5004, 0.8357, 0.6143], ["C", 0.5021, 0.3378, 0.6143], ["C", 0.6681, 0.6691, 0.616], ["C", 0.8338, 0.003, 0.614], ["C", 0.663, 0.1699, 0.6139], ["C", 0.835, 0.505, 0.6144], ["C", 0.0, 0.8388, 0.6155], ["C", 0.001, 0.3364, 0.6142], ["Si", 0.1674, 0.668, 0.5718], ["Si", 0.3338, 0.0005, 0.5714], ["Si", 0.1665, 0.1672, 0.5722], ["Si", 0.3326, 0.4998, 0.5717], ["Si", 0.5, 0.8338, 0.5713], ["Si", 0.5007, 0.3342, 0.5712], ["Si", 0.6672, 0.6669, 0.5719], ["Si", 0.8338, 0.0001, 0.5711], ["Si", 0.6653, 0.1672, 0.5709], ["Si", 0.8335, 0.5011, 0.5714], ["Si", 0.9998, 0.8345, 0.5718], ["Si", 0.001, 0.3342, 0.5712], ["C", 0.1667, 0.5, 0.5569], ["C", 0.3333, 0.8333, 0.5569], ["C", 0.1667, 1.0, 0.5569], ["C", 0.3333, 0.3333, 0.5569], ["C", 0.5, 0.6667, 0.5569], ["C", 0.5, 0.1667, 0.5569], ["C", 0.6667, 0.5, 0.5569], ["C", 0.8333, 0.8333, 0.5569], ["C", 0.6667, 1.0, 0.5569], ["C", 0.8333, 0.3333, 0.5569], ["C", 0.0, 0.6667, 0.5569], ["C", 0.0, 0.1667, 0.5569], ["Si", 0.1667, 0.5, 0.5134], ["Si", 0.3333, 0.8333, 0.5134], ["Si", 0.1667, 1.0, 0.5134], ["Si", 0.3333, 0.3333, 0.5134], ["Si", 0.5, 0.6667, 0.5134], ["Si", 0.5, 0.1667, 0.5134], ["Si", 0.6667, 0.5, 0.5134], ["Si", 0.8333, 0.8333, 0.5134], ["Si", 0.6667, 1.0, 0.5134], ["Si", 0.8333, 0.3333, 0.5134], ["Si", 0.0, 0.6667, 0.5134], ["Si", 0.0, 0.1667, 0.5134], ["C", 0.1667, 0.6667, 0.499], ["C", 0.3333, 0.0, 0.499], ["C", 0.1667, 0.1667, 0.499], ["C", 0.3333, 0.5, 0.499], ["C", 0.5, 0.8333, 0.499], ["C", 0.5, 0.3333, 0.499], ["C", 0.6667, 0.6667, 0.499], ["C", 0.8333, 0.0, 0.499], ["C", 0.6667, 0.1667, 0.499], ["C", 0.8333, 0.5, 0.499], ["C", 0.0, 0.8333, 0.499], ["C", 0.0, 0.3333, 0.499], ["Si", 0.1667, 0.6667, 0.4556], ["Si", 0.3333, 0.0, 0.4556], ["Si", 0.1667, 0.1667, 0.4556], ["Si", 0.3333, 0.5, 0.4556], ["Si", 0.5, 0.8333, 0.4556], ["Si", 0.5, 0.3333, 0.4556], ["Si", 0.6667, 0.6667, 0.4556], ["Si", 0.8333, 0.0, 0.4556], ["Si", 0.6667, 0.1667, 0.4556], ["Si", 0.8333, 0.5, 0.4556], ["Si", 0.0, 0.8333, 0.4556], ["Si", 0.0, 0.3333, 0.4556], ["C", 1.0, 0.5, 0.4413], ["C", 0.1667, 0.8333, 0.4413], ["C", 0.0, 0.0, 0.4413], ["C", 0.1667, 0.3333, 0.4413], ["C", 0.3333, 0.6667, 0.4413], ["C", 0.3333, 0.1667, 0.4413], ["C", 0.5, 0.5, 0.4413], ["C", 0.6667, 0.8333, 0.4413], ["C", 0.5, 1.0, 0.4413], ["C", 0.6667, 0.3333, 0.4413], ["C", 0.8333, 0.6667, 0.4413], ["C", 0.8333, 0.1667, 0.4413], ["Si", 1.0, 0.5, 0.3978], ["Si", 0.1667, 0.8333, 0.3978], ["Si", 0.0, 0.0, 0.3978], ["Si", 0.1667, 0.3333, 0.3978], ["Si", 0.3333, 0.6667, 0.3978], ["Si", 0.3333, 0.1667, 0.3978], ["Si", 0.5, 0.5, 0.3978], ["Si", 0.6667, 0.8333, 0.3978], ["Si", 0.5, 1.0, 0.3978], ["Si", 0.6667, 0.3333, 0.3978], ["Si", 0.8333, 0.6667, 0.3978], ["Si", 0.8333, 0.1667, 0.3978], ["C", 0.1667, 0.6667, 0.3834], ["C", 0.3333, 0.0, 0.3834], ["C", 0.1667, 0.1667, 0.3834], ["C", 0.3333, 0.5, 0.3834], ["C", 0.5, 0.8333, 0.3834], ["C", 0.5, 0.3333, 0.3834], ["C", 0.6667, 0.6667, 0.3834], ["C", 0.8333, 0.0, 0.3834], ["C", 0.6667, 0.1667, 0.3834], ["C", 0.8333, 0.5, 0.3834], ["C", 0.0, 0.8333, 0.3834], ["C", 0.0, 0.3333, 0.3834], ["H", 0.1667, 0.6667, 0.3588], ["H", 0.3333, 0.0, 0.3588], ["H", 0.1667, 0.1667, 0.3588], ["H", 0.3333, 0.5, 0.3588], ["H", 0.5, 0.8333, 0.3588], ["H", 0.5, 0.3333, 0.3588], ["H", 0.6667, 0.6667, 0.3588], ["H", 0.8333, 0.0, 0.3588], ["H", 0.6667, 0.1667, 0.3588], ["H", 0.8333, 0.5, 0.3588], ["H", 0.0, 0.8333, 0.3588], ["H", 0.0, 0.3333, 0.3588], ["Si", 0.0045, 0.4973, 0.9971], ["Si", 0.1654, 0.8316, 0.0004], ["Si", 0.9983, 0.9956, 0.9968], ["Si", 0.1683, 0.3295, 0.9996], ["Si", 0.3344, 0.6626, 0.9994], ["Si", 0.3334, 0.1646, 0.0005], ["Si", 0.5004, 0.4964, 0.9994], ["Si", 0.665, 0.8308, 0.9977], ["Si", 0.5016, 0.9986, 0.9999], ["Si", 0.6657, 0.328, 0.9997], ["Si", 0.8334, 0.6647, 0.998], ["Si", 0.8357, 0.1658, 0.9983], ["C", 0.1661, 0.6628, 0.0139], ["C", 0.333, 0.9974, 0.0149], ["C", 0.1638, 0.1607, 0.0139], ["C", 0.3328, 0.4962, 0.0147], ["C", 0.4985, 0.8296, 0.014], ["C", 0.4993, 0.33, 0.0151], ["C", 0.6649, 0.6638, 0.0138], ["C", 0.8305, 0.9951, 0.0135], ["C", 0.6667, 0.1625, 0.0149], ["C", 0.8346, 0.4954, 0.0128], ["C", 0.9968, 0.8284, 0.0147], ["C", 0.0006, 0.3303, 0.0141], ["Si", 0.1668, 0.6661, 0.0572], ["Si", 0.3339, 0.0001, 0.0577], ["Si", 0.166, 0.1657, 0.0572], ["Si", 0.3338, 0.4999, 0.0575], ["Si", 0.5004, 0.833, 0.0573], ["Si", 0.5004, 0.3334, 0.0578], ["Si", 0.667, 0.667, 0.057], ["Si", 0.8335, 0.9995, 0.0568], ["Si", 0.6675, 0.1665, 0.0576], ["Si", 0.8346, 0.5, 0.0567], ["Si", 0.9996, 0.8334, 0.0574], ["Si", 0.0005, 0.3336, 0.0571], ["C", 0.1667, 0.5, 0.0721], ["C", 0.3333, 0.8333, 0.0721], ["C", 0.1667, 1.0, 0.0721], ["C", 0.3333, 0.3333, 0.0721], ["C", 0.5, 0.6667, 0.0721], ["C", 0.5, 0.1667, 0.0721], ["C", 0.6667, 0.5, 0.0721], ["C", 0.8333, 0.8333, 0.0721], ["C", 0.6667, 1.0, 0.0721], ["C", 0.8333, 0.3333, 0.0721], ["C", 0.0, 0.6667, 0.0721], ["C", 0.0, 0.1667, 0.0721], ["Si", 0.1667, 0.5, 0.1156], ["Si", 0.3333, 0.8333, 0.1156], ["Si", 0.1667, 1.0, 0.1156], ["Si", 0.3333, 0.3333, 0.1156], ["Si", 0.5, 0.6667, 0.1156], ["Si", 0.5, 0.1667, 0.1156], ["Si", 0.6667, 0.5, 0.1156], ["Si", 0.8333, 0.8333, 0.1156], ["Si", 0.6667, 1.0, 0.1156], ["Si", 0.8333, 0.3333, 0.1156], ["Si", 0.0, 0.6667, 0.1156], ["Si", 0.0, 0.1667, 0.1156], ["C", 0.1667, 0.6667, 0.1301], ["C", 0.3333, 0.0, 0.1301], ["C", 0.1667, 0.1667, 0.1301], ["C", 0.3333, 0.5, 0.1301], ["C", 0.5, 0.8333, 0.1301], ["C", 0.5, 0.3333, 0.1301], ["C", 0.6667, 0.6667, 0.1301], ["C", 0.8333, 0.0, 0.1301], ["C", 0.6667, 0.1667, 0.1301], ["C", 0.8333, 0.5, 0.1301], ["C", 0.0, 0.8333, 0.1301], ["C", 0.0, 0.3333, 0.1301], ["Si", 0.1667, 0.6667, 0.1734], ["Si", 0.3333, 0.0, 0.1734], ["Si", 0.1667, 0.1667, 0.1734], ["Si", 0.3333, 0.5, 0.1734], ["Si", 0.5, 0.8333, 0.1734], ["Si", 0.5, 0.3333, 0.1734], ["Si", 0.6667, 0.6667, 0.1734], ["Si", 0.8333, 0.0, 0.1734], ["Si", 0.6667, 0.1667, 0.1734], ["Si", 0.8333, 0.5, 0.1734], ["Si", 0.0, 0.8333, 0.1734], ["Si", 0.0, 0.3333, 0.1734], ["C", 1.0, 0.5, 0.1877], ["C", 0.1667, 0.8333, 0.1877], ["C", 0.0, 0.0, 0.1877], ["C", 0.1667, 0.3333, 0.1877], ["C", 0.3333, 0.6667, 0.1877], ["C", 0.3333, 0.1667, 0.1877], ["C", 0.5, 0.5, 0.1877], ["C", 0.6667, 0.8333, 0.1877], ["C", 0.5, 1.0, 0.1877], ["C", 0.6667, 0.3333, 0.1877], ["C", 0.8333, 0.6667, 0.1877], ["C", 0.8333, 0.1667, 0.1877], ["Si", 1.0, 0.5, 0.2312], ["Si", 0.1667, 0.8333, 0.2312], ["Si", 0.0, 0.0, 0.2312], ["Si", 0.1667, 0.3333, 0.2312], ["Si", 0.3333, 0.6667, 0.2312], ["Si", 0.3333, 0.1667, 0.2312], ["Si", 0.5, 0.5, 0.2312], ["Si", 0.6667, 0.8333, 0.2312], ["Si", 0.5, 1.0, 0.2312], ["Si", 0.6667, 0.3333, 0.2312], ["Si", 0.8333, 0.6667, 0.2312], ["Si", 0.8333, 0.1667, 0.2312], ["C", 0.1667, 0.6667, 0.2456], ["C", 0.3333, 0.0, 0.2456], ["C", 0.1667, 0.1667, 0.2456], ["C", 0.3333, 0.5, 0.2456], ["C", 0.5, 0.8333, 0.2456], ["C", 0.5, 0.3333, 0.2456], ["C", 0.6667, 0.6667, 0.2456], ["C", 0.8333, 0.0, 0.2456], ["C", 0.6667, 0.1667, 0.2456], ["C", 0.8333, 0.5, 0.2456], ["C", 0.0, 0.8333, 0.2456], ["C", 0.0, 0.3333, 0.2456], ["H", 0.1667, 0.6667, 0.2702], ["H", 0.3333, 0.0, 0.2702], ["H", 0.1667, 0.1667, 0.2702], ["H", 0.3333, 0.5, 0.2702], ["H", 0.5, 0.8333, 0.2702], ["H", 0.5, 0.3333, 0.2702], ["H", 0.6667, 0.6667, 0.2702], ["H", 0.8333, 0.0, 0.2702], ["H", 0.6667, 0.1667, 0.2702], ["H", 0.8333, 0.5, 0.2702], ["H", 0.0, 0.8333, 0.2702], ["H", 0.0, 0.3333, 0.2702], ["O", 0.8714, 0.7282, 0.8], ["O", 0.5889, 0.6738, 0.9054], ["Sn", 0.9863, 0.8484, 0.6994], ["O", 0.647, 0.3088, 0.963], ["Sn", 0.3224, 0.981, 0.9381], ["O", 0.0247, 0.6894, 0.7171], ["O", 0.6523, 0.8257, 0.9604], ["O", 0.6888, 0.4376, 0.9112], ["O", 0.639, 0.9511, 0.9003], ["O", 0.6752, 0.8487, 0.7796], ["O", 0.4144, 0.8837, 0.8516], ["O", 0.8607, 0.8589, 0.7318], ["Sn", 0.5214, 0.3514, 0.6967], ["O", 0.1541, 0.3393, 0.6696], ["O", 0.5866, 0.4762, 0.8526], ["Sn", 0.8367, 0.0144, 0.7613], ["O", 0.8563, 0.677, 0.6685], ["Sn", 0.7916, 0.2639, 0.8222], ["O", 0.6781, 0.3581, 0.6668], ["La", 0.4164, 0.9861, 0.8058], ["O", 0.7339, 0.026, 0.7194], ["O", 0.3459, 0.8307, 0.916], ["O", 0.1637, 0.8347, 0.9636], ["O", 0.1741, 0.3247, 0.9625], ["O", 0.8545, 0.2144, 0.7799], ["O", 0.3455, 0.1582, 0.7929], ["O", 0.4117, 0.1683, 0.8487], ["O", 0.3594, 0.7148, 0.7773], ["O", 0.7546, 0.2884, 0.8679], ["La", 0.2297, 0.1861, 0.7561], ["O", 0.4925, 0.9896, 0.6672], ["O", 0.6712, 0.0473, 0.8248], ["O", 0.8751, 0.492, 0.8282], ["O", 0.4971, 0.995, 0.9625], ["O", 0.2756, 0.4088, 0.8459], ["La", 0.863, 0.8037, 0.9212], ["O", 0.1758, 0.3806, 0.783], ["O", 0.351, 0.6729, 0.6672], ["O", 0.802, 0.8831, 0.8561], ["Sn", 0.3386, 0.0095, 0.6952], ["Sn", 0.4947, 0.7763, 0.928], ["O", 0.3739, 0.8647, 0.7192], ["Sn", 0.7711, 0.4867, 0.8692], ["Sn", 0.2788, 0.1395, 0.8812], ["O", 0.3347, 0.6482, 0.9617], ["Sn", 0.331, 0.5148, 0.6967], ["O", 0.1728, 0.9566, 0.9047], ["O", 0.9832, 0.0081, 0.6692], ["O", 0.0008, 0.503, 0.6653], ["O", 0.4651, 0.4796, 0.7933], ["Sn", 0.5523, 0.8657, 0.6985], ["O", 0.1854, 0.5239, 0.7251], ["La", 0.6651, 0.6503, 0.7601], ["O", 0.0202, 0.4934, 0.9597], ["O", 0.3604, 0.3388, 0.9025], ["O", 0.0946, 0.1099, 0.86], ["O", 0.9992, 0.0456, 0.791], ["O", 0.6697, 0.8455, 0.6659], ["O", 0.1114, 0.8563, 0.8354], ["O", 0.3088, 0.5818, 0.9024], ["O", 0.362, 0.1785, 0.6663], ["O", 0.7023, 0.493, 0.72], ["Sn", 0.0559, 0.2825, 0.8557], ["O", 0.6244, 0.2676, 0.8026], ["O", 0.17, 0.8653, 0.6668], ["Sn", 0.319, 0.5585, 0.8078], ["O", 0.4847, 0.6778, 0.8422], ["O", 0.0269, 0.3367, 0.9006], ["O", 0.4837, 0.4865, 0.6669], ["O", 0.8959, 0.3383, 0.717], ["O", 0.8058, 0.1695, 0.6621], ["Sn", 0.2102, 0.7088, 0.7458], ["O", 0.1694, 0.61, 0.8277], ["Sn", 0.444, 0.5287, 0.8759], ["Sn", 0.8714, 0.5007, 0.6976], ["O", 0.3725, 0.3794, 0.7205], ["O", 0.9293, 0.6726, 0.8843], ["O", 0.4708, 0.1764, 0.7214], ["O", 0.4585, 0.1536, 0.9119], ["Sn", 0.0305, 0.6748, 0.8052], ["O", 0.8323, 0.1687, 0.9619], ["O", 0.3401, 0.163, 0.9628], ["O", 0.1854, 0.8341, 0.7765], ["O", 0.8284, 0.6626, 0.9617], ["Sn", 0.4864, 0.3294, 0.8174], ["O", 0.9863, 0.9794, 0.9605], ["O", 0.0184, 0.5493, 0.7685], ["O", 0.1709, 0.9999, 0.718], ["La", 0.1877, 0.7392, 0.8745], ["Sn", 0.9221, 0.1761, 0.6953], ["Sn", 0.5086, 0.3429, 0.9354], ["O", 0.4943, 0.4847, 0.9623], ["Sn", 0.6124, 0.8902, 0.8551], ["O", 0.5055, 0.6806, 0.7185], ["Sn", 0.0217, 0.372, 0.7559], ["Sn", 0.9575, 0.913, 0.8269], ["O", 0.015, 0.1832, 0.7347], ["Sn", 0.1601, 0.459, 0.9343], ["La", 0.7275, 0.2017, 0.9198]]}, "definitions": "The barrier for holes is the channel's valence edge less the insulator's, and that for electrons is the insulator's conduction edge less the channel's. By our own rule, the glass's valence edge passes over one filled level for every 20 anions, which in oxides usually puts it 0.2 to 0.7 eV under the highest, and with nitrogen can put it further. Its conduction edge passes over up to as many empty levels that are spread over fewer than ten atoms.", "run_times": ["r²SCAN and HSE06 on the channel's crystal (8 atoms): 8 s on 16 vCPUs (Intel Xeon).", "melt, quench and vibrations of the glass with PET-MAD, 6 runs (116 atoms): 1,493 to 1,889 s each on 4 vCPUs (AMD EPYC, Intel Xeon).", "r²SCAN relaxation of the glass in the DFT code, 6 runs (116 atoms): 153 to 797 s each on 16 vCPUs (AMD EPYC, Intel Xeon).", "levels of the glass in the DFT code, once with HSE06 and twice with dielectric-dependent PBE0, 6 runs (116 atoms): 384 to 1,039 s each on 16 vCPUs (AMD EPYC, Intel Xeon).", "melt and quench of the insulator on the channel with PET-MAD, 10 runs (267 atoms): 679 to 1,746 s each on 16 vCPUs (AMD EPYC, Intel Xeon).", "r²SCAN relaxation of the stack in the DFT code, 10 runs (363 atoms): 185 to 957 s each on 16 vCPUs (AMD EPYC, Intel Xeon)."]}